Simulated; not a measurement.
{"formula": "WCoPt6", "space_group": "C2/m", "property": "magnetocrystalline anisotropy and orbital moments", "method": {"name": "r²SCAN with spin–orbit coupling, in the projected form, by second variation, summed by tetrahedra", "program": "dft", "known_error": "On 20 ferromagnetic metals in our tests, given their measured structures and orders, it had the measured easy direction for 16 and the anisotropy constant within a factor of two for 10, but another order can reverse its sign. r²SCAN has no unique form for spins that can tilt. On 60 random magnets with small cells, in the DFT code but with smearing, older PAW data and coarser k-meshes, the spin–orbit part in its multicollinear form, which we trust less, differed from the projected form's by a median of 21%, and had the other sign for 6. In the projected form, second variation came within 10% of self-consistent runs for 56 of the 58 of those that had both."}, "notes": ["The anisotropy field is 2K/M, the magnetic hardness is √(K/μ₀M²), and the bound on the energy product is for a coercivity as large as that field.", "With so heavy an element, second variation can be a third off a self-consistent result.", "The anisotropy is for 0 K, and includes the dipolar energy. We haven't tested the orbital moments against measurements.", "An element's sites are numbered as they come in the structure.", "The remaining notes are on the crystal's structure and ground state.", "r²SCAN puts the magnetic metals Cr, Fe and Co too low in energy beside many of their compounds, so one that has been made can seem unstable, most of all where that element is among its competing phases.", "r²SCAN can give a metal moments that are too large, or that the real one lacks, and can choose the wrong order."], "values": {"anisotropy_constant_MJ_per_m3": 1.94, "anisotropy_energy_meV_per_magnetic_atom": 1.4, "easy_axis": "[1 0 −0.84]", "hard_axis": "[0.78 0 1]", "direction_is_clear_of_the_k_point_error": true, "anisotropy_field_T": 21, "magnetic_hardness_parameter": 6.65, "bound_on_the_energy_product_kJ_per_m3": 11, "spin_magnetisation_T": 0.24, "orbital_moments_μB": {"spins along [1 0 −0.84]": {"W": -0.013, "Co": 0.064, "Pt1": 0.009, "Pt2": 0.0, "Pt3": 0.007}, "spins along b": {"W": -0.005, "Co": 0.038, "Pt1": 0.015, "Pt2": -0.003, "Pt3": 0.013}}}, "structure": {"cell": {"a": 8.827, "b": 3.877, "c": 7.747, "beta": 116.08}, "sites": [["W", "2a", 0, 0, 0], ["Co", "2c", 0, 0, 0.5], ["Pt", "4i", 0.2498, 0, 0.3762], ["Pt", "4i", 0.25, 0, 0.8748], ["Pt", "4i", 0.4983, 0, 0.7526]], "relaxed_in": "r²SCAN", "starting_structure": "a calculated one from the Alexandria database"}, "ground_state": {"method": "r²SCAN", "program": "dft", "energy_above_hull_meV_per_atom": 15, "magnetic_order": "ferromagnetic"}, "notes_on_the_results": {"notes": ["Spin–orbit coupling is added to the collinear state by second variation. In r²SCAN the spin moments within atomic spheres are W −0.07, Co 2.27, Pt1 0.10, Pt3 0.04 μB.", "The easiest direction is [1 0 −0.84]. Spins along b cost 1.44 meV per magnetic atom more, and along [0.78 0 1], the hardest, 2.44. The barrier between the first two is K = 1.94 MJ/m³, to within about 0.06 from the k-points and how they are summed.", "In meV per magnetic atom, the energy along b less that along [1 0 −0.84] is made of +1.46 from spin–orbit coupling in second variation with smearing, −0.01 from removing the smearing and −0.01 from the dipolar fields between the atoms (without a sample's shape). Half the change in each element's spin–orbit energy is W −0.36, Co +0.17, Pt +1.63. That splits what two elements cause together equally between them, and would add up to the first part if second order were exact.", "Orbital moments are means over a site's atoms, projected on orthogonalised (Löwdin) atomic orbitals, in second variation, and positive where parallel to the atom's spin.", "The dipolar part is summed over the spin density of the run without spin–orbit coupling. It leaves out each atom's field on itself, taking an atom to be all the points that lie nearest to it.", "In its projected form, r²SCAN sees the spin density only along the direction that is being tested, so a tilt of the spins away from that direction has no exchange field.", "The finest k-mesh has 10,125 points. The directions' energies are summed on it by tetrahedra, which have no smearing but converge more slowly with the k-mesh. The density, the spin and orbital moments and the elements' shares have a Gaussian smearing of 0.1 eV. The PAW data and the cutoff, of 627 eV, are the defaults of the DFT code."]}, "run_times": {"this_property": ["r²SCAN single point (8 atoms, 375 k-points, spin-polarised): 62 s on 8 vCPUs (Intel Xeon).", "NumPy and SciPy, dipolar sum over the spin density: 4 s on 8 vCPUs (Intel Xeon).", "r²SCAN single point with force-theorem magnetic anisotropy, continued from the converged state, 2 runs (8 atoms, 375 k-points, spin-polarised): 22 min (3,000-point k-mesh for the non-self-consistent bands) and 30 min (10,125-point k-mesh for the non-self-consistent bands) on 8 vCPUs (Intel Xeon).", "Together these used 7.2 vCPU-hours."]}}